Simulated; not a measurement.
{"formula": "CsCu2H3", "space_group": "Cmcm", "property": "relaxed structure and formation energy", "method": {"name": "r²SCAN", "program": "dft", "known_error": "On compounds other than oxides and halides in our tests, it missed measured formation enthalpies by 0.06 eV per atom and volumes by 1.6% on average. Its competing phases and elements may have used any of our builds. Put on one zero, their energies agreed within 0.13 meV per atom in nine of ten, but about one magnetic run in fifty ended in another state."}, "notes": ["A learned potential took the relaxation's first steps, and DFT finished it. No distortion of lower symmetry was looked for, except any that an order of spins or orbitals brings, so the crystal may be unstable against one.", "The hull is built from a list of measured and predicted phases of these elements, in the same method. Most of those were relaxed by a learned potential and then loosely by DFT, which in a few left the potential's cell as it was.", "In our tests the cohesive energies of 22 transition metals missed by 0.4 eV per atom on average, and a compound carries its elements' errors in proportion.", "The formation energy leaves out zero-point energy, which matters with so much hydrogen.", "A label such as H1 counts that element's sites, in the structure's order.", "The formation energy is relative to bcc Cs, fcc Cu and H₂ molecules.", "Our list of phases has no other structure of this formula, so none was compared.", "The gap in r²SCAN is typically 20 to 30% too narrow, by our tests."], "structure": {"cell": {"a": 8.172, "b": 10.812, "c": 4.704}, "sites": [["Cs", "4c", 0, 0.1861, 0.25], ["Cu", "8e", 0.3496, 0, 0], ["H", "4c", 0, 0.5672, 0.25], ["H", "8g", 0.2434, 0.9255, 0.25]], "relaxed_in": "r²SCAN", "before_relaxation": {"source": "a calculated one, made by putting other elements into a structure from the Materials Project or the Crystallography Open Database and relaxing it with the learned potential PET-OMat", "space_group": "Cmcm", "cell": {"a": 8.242, "b": 10.85, "c": 4.744}, "sites": [["Cs", "4c", 0, 0.1874, 0.25], ["Cu", "8e", 0.3482, 0, 0], ["H", "4c", 0, 0.5666, 0.25], ["H", "8g", 0.2435, 0.925, 0.25]]}}, "values": {"formation_energy_eV_per_atom": -0.105, "energy_above_hull_meV_per_atom": 33, "cohesive_energy_eV_per_atom": 2.68, "band_gap_eV": 1.82, "gap_is_direct": false, "least_direct_gap_eV": 1.86, "density_g_per_cm3": 4.2, "volume_Å3_per_atom": 17.32, "magnetic_order": "none", "dimensions_of_bonding": 3, "is_polar": false, "nearest_neighbours_Å": {"Cu–H": 1.67, "Cs–H": 3.31}, "neighbours": {"Cs": "10 H at 3.31 to 3.56 Å", "Cu": "4 H (2 at 1.67 and 2 at 1.85 Å) and 3 Cu (2 at 2.35 and 1 at 2.46 Å) [CuH₄, with angles of 95, 97, 117 and 127°]", "H1": "4 Cu at 1.85 Å and 2 Cs at 3.56 Å", "H2": "2 Cu at 1.67 Å (90° apart) and 4 Cs (2 at 3.31, 1 at 3.33 and 1 at 3.45 Å)"}, "shortest_distances_of_other_pairs_Å": {"Cs–Cu": 3.69}, "lowest_mixture_of_other_formulas": [{"formula": "CsCuH2", "space_group": "C2/c", "share_of_atoms": 0.667, "formation_energy_eV_per_atom": -0.206, "structure_is_from": "our own calculations"}, {"formula": "Cu", "share_of_atoms": 0.167}, {"formula": "H2", "share_of_atoms": 0.167}], "energy_above_that_mixture_meV_per_atom": 33}, "notes_on_the_results": {"notes": ["Through its 4 H, Cu shares edges with 3 Cu, and corners with 2 Cu (Cu–H–Cu 134°). That count leaves out Cs.", "No moments survive from a start with parallel spins.", "The band gap is indirect, from the zone-boundary point k = (0, 1, 0.5) to a point near k = (0.5, 0.5, 0.25). The least direct gap lies at the zone-boundary point k = (0, 1, 0.5). Here k is in the reciprocal axes of the conventional cell."]}, "run_times": {"relaxation_and_ground_state": ["r²SCAN single point, 2 runs (12 atoms): 11 s (54 k-points, spin-polarised) and 12 s (192 k-points) on 4 vCPUs.", "r²SCAN relaxation (12 atoms, 54 k-points, 5 steps): 11 s on 4 vCPUs (Intel Xeon).", "r²SCAN single point with band energies, 3 runs (12 atoms, 54 k-points): from 8 s (bands at 30 k-points) to 27 s (bands at 71 k-points) on 4 vCPUs (Intel Xeon), summing to 46 s.", "Together these used 5.3 vCPU-minutes."]}}